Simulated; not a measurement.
{"formula": "MnFeZnGa", "space_group": "I-4m2", "property": "electric field gradients and quadrupole couplings", "method": {"name": "r²SCAN", "program": "dft", "known_error": "In our tests on 74 crystals, none a known magnet or with a U, 83 quadrupole couplings lay typically 10% from the measured ones, but small ones can be far off, and in four salts with nearly degenerate d orbitals Fe's Mössbauer splittings were mostly 1.6 to 3 times too large."}, "notes": ["The gradients are for atoms at rest. Vzz is the tensor's principal value of largest size. A coupling is the size of eQVzz/h, for the isotope's tabulated quadrupole moment Q (Stone, IAEA, INDC(NDS)-0833, 2021).", "The gradients are those of the magnetic state, whose order, uneven filling of the orbitals or slight distortion can give a site a gradient or an asymmetry that the structure's symmetry forbids. Where it makes a site's atoms differ, the largest is given. An NQR line leaves out the hyperfine field of that order, which would split it.", "The remaining notes are on the crystal's structure and ground state.", "r²SCAN puts the magnetic metals Cr, Fe and Co too low in energy beside many of their compounds, so one that has been made can seem unstable, most of all where that element is among its competing phases.", "r²SCAN can give a metal moments that are too large, or that the real one lacks, and can choose the wrong order."], "caution": "Some of these results are doubtful; see the notes after them.", "values": {"sites": {"Mn": {"Vzz_1e21_V_per_m2": 4.8, "asymmetry": 0.0, "isotope": "55Mn", "quadrupole_coupling_size_MHz": 38.3, "highest_NQR_line_MHz": 11.5}, "Fe": {"Vzz_1e21_V_per_m2": 1.4, "asymmetry": 0.0}, "Zn": {"Vzz_1e21_V_per_m2": -5.04, "asymmetry": 0.0, "isotope": "67Zn", "quadrupole_coupling_size_MHz": 14.9, "highest_NQR_line_MHz": 4.46}, "Ga": {"Vzz_1e21_V_per_m2": -5.59, "asymmetry": 0.0, "Vzz_axis": "along c", "isotope": "69Ga", "quadrupole_coupling_size_MHz": 23.1, "highest_NQR_line_MHz": 11.6}}}, "structure": {"cell": {"a": 3.71, "c": 7.587}, "sites": [["Mn", "2a", 0, 0, 0], ["Fe", "2b", 0, 0, 0.5], ["Zn", "2c", 0, 0.5, 0.25], ["Ga", "2d", 0, 0.5, 0.75]], "relaxed_in": "r²SCAN", "starting_structure": "a calculated one from the Open Quantum Materials Database"}, "ground_state": {"method": "r²SCAN", "program": "dft", "energy_above_hull_meV_per_atom": 18, "magnetic_order": "ferromagnetic", "kind_of_order_is_decided_in_this_method": false}, "notes_on_the_results": {"notes": ["By Löwdin's projections, Ga's p orbital along the axis of Vzz holds 1.10 electrons, and the two across it 1.00 each on average. These counts move charge from anions to cations, so they compare only between sites with like neighbours, and to about 0.03 electron. In our tests an imbalance of under 0.2 electron followed the gradient poorly.", "At Mn, Fe and Zn, a coarser mesh of k-points may change the gradient by up to a quarter, or by 0.04 × 10²¹ V/m² where it is small.", "The remaining notes are on the crystal's structure and ground state.", "The crystal's relaxation began in space group F-43m with 4 atoms in the primitive cell, and didn't keep that symmetry.", "The magnetic order is undecided, since an order that lay near or below parallel spins in rougher runs has no final run on this structure."]}, "run_times": {"this_property": ["r²SCAN single point with electric field gradients, 2 runs (8 atoms, spin-polarised): 70 s (1,728 k-points) and 2.9 min (3,872 k-points) on 16 vCPUs.", "r²SCAN single point (8 atoms, 810 k-points, spin-polarised): 2.8 min on 4 vCPUs (Intel Xeon).", "Together these used 75 vCPU-minutes."]}}